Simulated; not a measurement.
{"formula": "SrBi2Ta2O9", "space_group": "Cmc2_1", "property": "second-order optical susceptibility", "method": {"name": "r²SCAN perturbation theory to third order, for the electrons at low frequency with the ions held, on the structure from r²SCAN+rVV10", "program": "The DFT code, with our own scripts for the figures over directions", "known_error": "In our tests on 17 crystals with gaps over 1.5 eV in r²SCAN, a main entry was typically 15% from the one measured with infrared light and at worst 3 times it, in NaNO₂, and small entries were far rougher."}, "notes": ["The response has local fields but no excitons, and keeps r²SCAN's own gap, which is about 2.8 eV on its k-mesh, though a mesh can miss the band edges.", "d is half of χ⁽²⁾, in Voigt's notation with x, y and z along a, b and c. Symmetry, and Kleinman's at low frequency, gives the entries that aren't listed, and all change sign in the inverted crystal.", "A powder's d is Kurtz and Perry's root mean square over orientations, which ignores phase matching. The largest d is a size, without its sign.", "Miller's ratio is the powder's d over the cube of the mean linear susceptibility.", "Where a cation has a lone pair, as Pb, Bi and Sn can, r²SCAN can greatly overstate the polar distortion, as it did in PbTiO₃ and Sn₂P₂S₆.", "The tests that give the known error had no compound of Bi.", "The values leave out spin–orbit coupling.", "The remaining notes are on the crystal's structure and ground state.", "A crystal with this formula and space group has been made, but this one began from another, predicted structure, and needn't have the same arrangement of atoms.", "Without spin–orbit coupling, a wide gap in r²SCAN+rVV10 of an oxide of Bi is typically within about 10% of the measured edge of absorption.", "With spin–orbit coupling a gap in r²SCAN+rVV10 is usually too narrow, so it needn't be nearer the real one than the gap without."], "caution": "The crystal's structure or ground state is in some doubt; see the notes after the results.", "values": {"powder_d_pm_per_V": 1.8, "largest_d_with_pump_and_harmonic_polarised_alike_pm_per_V": 3.44, "light_polarised_for_that_d": "along c", "d_pm_per_V": {"d33": -3.44, "d32": 2.2, "d31": 0.1}, "refractive_indices_for_light_polarised": {"along a": 2.154, "along b": 2.09, "along c": 2.136}, "miller_ratio_pm_per_V": 0.041}, "measured": ["Measured on SrBi2Ta2O9 (Cmc21): refractive index 2.25 (film, at 1064 nm)."], "structure": {"cell": {"a": 30, "b": 5.529, "c": 5.512}, "sites": [["Sr", "4a", 0, 0.2452, 0], ["Bi", "8b", 0.1978, 0.2712, 0.564], ["Ta", "8b", 0.0691, 0.2536, 0.5001], ["O", "4a", 0, 0.2089, 0.5018], ["O", "8b", 0.0556, 0.5009, 0.7503], ["O", "8b", 0.0685, -0.0011, 0.2522], ["O", "8b", 0.131, 0.324, 0.5017], ["O", "8b", 0.2154, 0.39, 0.2151]], "relaxed_in": "r²SCAN+rVV10", "starting_structure": "a calculated one from the Materials Project"}, "ground_state": {"method": "r²SCAN+rVV10", "program": "dft", "energy_above_hull_meV_per_atom": 120, "magnetic_order": "none"}, "notes_on_the_results": {"notes": ["The remaining notes are on the crystal's structure and ground state.", "The crystal's relaxation moved far from the starting structure.", "The crystal lies 120 meV per atom above another structure of this formula, a measured one (COD 1525918) in space group Cmc2_1 too but with its atoms arranged differently."]}, "run_times": {"this_property": ["r²SCAN DFPT Raman tensors and χ⁽²⁾ with their ground state (28 atoms, 20 k-points, further k-points of its own for the field's response): 4.1 min on 16 vCPUs (AMD EPYC)."]}}